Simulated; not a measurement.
{"formula": "AgBi4F13", "space_group": "I-4", "property": "Seebeck coefficient against doping and temperature", "of": {"carriers": "electrons"}, "method": {"name": "Boltzmann equation at a constant relaxation time, on HSE06's bands with spin–orbit coupling, as our own script fitted them to its levels and r²SCAN's", "program": "The DFT code and BoltzTraP2 26.3.1", "known_error": "In our only tests with gaps over 1 eV in r²SCAN, on three oxides and TiCoSb, whose gaps reach 2.2 eV, it fell short of all 14 measured coefficients, typically by a third."}, "notes": ["BoltzTraP2 interpolated the bands from 116 k-points that symmetry leaves distinct, and misses further points near the edges by about 2 meV.", "Each mass is that of one parabolic band with as many electrons and the same conductivity or Seebeck coefficient.", "The values without an axis are for grains of all orientations side by side.", "While one sign of carrier conducts, the coefficient depends on how the relaxation time changes with energy, and not on its length. The second set of values has scattering in proportion to the density of states, which in doped crystals missed measurements by more, nearly always falling short, and sometimes had the wrong sign.", "Doping only moves the Fermi level in the static crystal's bands, which is crude at 10²¹ per cm³. Phonon drag and polarons are left out, and whether the crystal can be so doped or so heated isn't calculated.", "The remaining notes are on the crystal's structure and ground state.", "r²SCAN puts Cu's and Ag's filled d levels too high, so such a compound's gap is typically 1 to 2 eV too narrow, and can close.", "With spin–orbit coupling a gap in r²SCAN is usually too narrow, so it needn't be nearer the real one than the gap without."], "caution": "Some of these results are doubtful; see the notes after them.", "structure": {"cell": {"a": 9.093, "c": 6.043}, "sites": [["Ag", "2a", 0, 0, 0], ["Bi", "8g", 0.0618, 0.2976, 0.5095], ["F", "2c", 0, 0.5, 0.25], ["F", "8g", 0.0665, 0.3588, 0.8935], ["F", "8g", 0.0834, 0.8588, 0.6871], ["F", "8g", 0.1204, 0.7704, 0.2765]], "relaxed_in": "r²SCAN", "starting_structure": "a guess, made by putting other elements into another crystal's structure, and relaxing or resizing it with learned potentials"}, "values": {"net_doping_per_cm3": [1e+18, 1e+19, 1e+20, 1e+21], "seebeck_coefficient_microvolt_per_K": {"300 K": [-748, -550, -351, -153], "600 K": [-789, -591, -392, -190], "900 K": [-812, -614, -415, -214]}, "seebeck_coefficient_with_scattering_by_density_of_states_microvolt_per_K": {"300 K": [-751, -553, -357, -172], "600 K": [-800, -601, -403, -201], "900 K": [-816, -618, -419, -216]}, "seebeck_coefficient_by_axis_microvolt_per_K": {"a": {"300 K": [-748, -549, -351, -150], "600 K": [-790, -591, -393, -192], "900 K": [-816, -618, -419, -219]}, "c": {"300 K": [-749, -550, -353, -158], "600 K": [-788, -590, -391, -188], "900 K": [-805, -607, -408, -205]}}, "conductivity_over_relaxation_time_1e18_per_ohm_m_s": {"300 K": [0.0049, 0.049, 0.48, 4.6], "600 K": [0.0042, 0.042, 0.42, 4.0], "900 K": [0.0037, 0.037, 0.37, 3.5]}, "conductivity_over_relaxation_time_by_axis_1e18_per_ohm_m_s": {"a": {"300 K": [0.0046, 0.046, 0.45, 4.3], "600 K": [0.0039, 0.039, 0.39, 3.7], "900 K": [0.0034, 0.034, 0.34, 3.3]}, "c": {"300 K": [0.0055, 0.055, 0.54, 5.1], "600 K": [0.0048, 0.048, 0.47, 4.6], "900 K": [0.0041, 0.041, 0.41, 3.9]}}, "fermi_level_above_the_conduction_band_bottom_eV": {"300 K": [-0.17, -0.11, -0.05, 0.02], "600 K": [-0.38, -0.26, -0.14, -0.01], "900 K": [-0.61, -0.43, -0.25, -0.05]}, "conductivity_mass_in_electron_masses": {"300 K": [5.8, 5.8, 5.8, 6.2], "600 K": [6.8, 6.8, 6.8, 7.1], "900 K": [7.7, 7.7, 7.7, 8.1]}, "seebeck_mass_in_electron_masses": {"300 K": [7.2, 7.2, 7.1, 6.3], "600 K": [4.9, 4.9, 4.9, 4.4], "900 K": [3.9, 3.9, 3.9, 3.6]}, "highest_power_factor_over_relaxation_time_1e10_W_per_m_K2_s": {"300 K": 11, "600 K": 14, "900 K": 16}, "doping_at_that_power_factor_per_cm3": {"300 K": 7e+20, "600 K": 1e+21, "900 K": 1e+21}, "seebeck_coefficient_at_that_power_factor_microvolt_per_K": {"300 K": -180, "600 K": -190, "900 K": -214}, "gap_of_these_bands_eV": 4.81}, "ground_state": {"method": "r²SCAN", "program": "dft", "energy_above_hull_meV_per_atom": 0, "magnetic_order": "none"}, "notes_on_the_results": {"notes": ["The electrons are so heavy that they may hop rather than move in bands, which the calculation assumes.", "The bands are r²SCAN's, corrected by a fit to HSE06's own levels at 36 k-points. Near the edges the fit misses a point that is left out of it by about 2 meV, on average.", "The bands have a gap of 4.81 eV, against a gap of 3.49 eV in r²SCAN with spin–orbit coupling.", "Within 0.3 eV of their bottom, the conduction bands have minima at a point near k = (0.78, 0.14, 0.36) (2 valleys, in one spin–orbit branch), at a point near k = (0, 0, 0.58) (2 valleys, in one spin–orbit branch, 0.01 eV higher), at a point near k = (0.89, 0.08, 0.25) (2 valleys, in one spin–orbit branch, 0.17 eV higher), at a point near k = (1, 0, 0.19) (2 valleys, in one spin–orbit branch, 0.19 eV higher) and further off at other points. Here k is in the reciprocal axes of the conventional cell. Valleys with a barrier of under 15 meV between them count as one. Where the coupling parts the spins, a valley that is named for a point may lie beside it.", "The highest power factor is sought among the dopings of 10¹⁷ to 10²¹ per cm³ that give the coefficient the carriers' own sign, and leave the Fermi level within 0.5 eV of the gap. At 600 and 900 K it is still rising at one of those limits."]}, "run_times": {"this_property": ["r²SCAN+SOC single point with band energies, 5 runs (18 atoms, 45 k-points): from 14 s (bands at 7 k-points) to 39 s (bands at 59 k-points) on 16 vCPUs (AMD EPYC), summing to 2.1 min.", "Gaussian-process model of a hybrid's correction to the bands, 3 runs: 2 s each on 4 vCPUs (AMD EPYC), summing to 6 s.", "HSE06+SOC single point with band energies, 4 runs (18 atoms, 3×3×3 k-mesh, light settings): from 61 s (bands at 6 k-points) to 88 s (bands at 9 k-points) on 32 vCPUs (AMD EPYC), summing to 4.8 min.", "BoltzTraP2, band interpolation and Boltzmann transport (18 atoms, 18 bands, 116 irreducible k-points): 6 s on 4 vCPUs (AMD EPYC).", "BoltzTraP2, band interpolation and search for valleys (18 atoms, 18 bands, 116 irreducible k-points): 3 s on 4 vCPUs (AMD EPYC).", "Together these used 3.1 vCPU-hours."]}}